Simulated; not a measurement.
{"formula": "TaPtCu", "space_group": "Imm2", "property": "optical response and colour of a metal", "method": {"name": "r²SCAN", "program": "dft", "known_error": "In our tests on 21 metals, its reflectance near 633 nm missed the measured one by 4 percentage points in the median, but by 19 to 28 in copper, TiN and AuAl₂, and in an earlier test by 38 in VN."}, "notes": ["The spectrum is that of independent particles, without local fields or spin–orbit coupling. The free electrons' damping isn't calculated, but taken as 0.1 eV. The transitions between bands are smeared by 0.1 eV, and their lifetimes, which would smooth peaks and dips, are left out.", "A reflectance is a flat surface's at normal incidence, and the colour is that of its mirror reflection in daylight. They and ε are means over polarisations. The film is free-standing and has that mean ε, and the sunlight is AM1.5G. The sphere is far smaller than the wavelength, and a value for a range is a mean over photon energy.", "r²SCAN puts the filled d bands of Cu too high, so any transitions from them begin too low, in a true metal by some tenths of an eV.", "The lowest plasmon is taken as the first energy at which ε₁ rises through zero with an ε₂ under 2, or under 5 if that zero is sharp. The strongest peak of energy loss can lie far higher. Over 8 eV ε₁ often grazes zero, so the plasmon can be many eV wide, and another zero could have counted. Its energy hasn't been tested against measurement."], "values": {"unscreened_plasma_energy_of_free_electrons_eV": 5.34, "least_unscreened_plasma_energy_over_polarisations_eV": 3.28, "polarisation_of_plasmon_and_onset": "along a", "lowest_plasmon_eV": 13.98, "interband_onset_eV": null, "reflectance_percent": {"450 nm": 48, "550 nm": 47, "633 nm": 52, "650 nm": 53}, "permittivity_at_633_nm": {"ε1": 2.2, "ε2": 18}, "interband_ε2": {"0.5 eV": 19, "0.75 eV": 25, "1 eV": 21, "1.25 eV": 21, "1.5 eV": 25, "2 eV": 17, "3 eV": 19, "5 eV": 13}, "colour_CIELAB": {"L*": 75, "a*": 3, "b*": 0, "C*": 3}, "sunlight_absorbed_by_an_opaque_piece_percent": 44, "daylight_through_a_10_nm_film_percent": 25, "width_of_hyperbolic_range_eV": 0.11, "absorption_of_a_small_sphere_in_water_um2_per_um3": {"400 to 700 nm": 12, "700 to 1350 nm": 4.6}, "mean_interband_ε2_from_800_to_2500_nm": 22}, "structure": {"cell": {"a": 2.797, "b": 3.888, "c": 8.156}, "sites": [["Ta", "2a", 0, 0, 0], ["Pt", "2a", 0, 0, 0.3295], ["Cu", "2a", 0, 0, 0.6664]], "relaxed_in": "r²SCAN", "starting_structure": "a calculated one from the Alexandria database"}, "ground_state": {"method": "r²SCAN", "program": "dft", "energy_above_hull_meV_per_atom": 29, "magnetic_order": "none"}, "notes_on_the_results": {"notes": ["The free electrons' plasma energy is 5.34 eV (6.8 along a, 5.3 along b and 3.3 along c). The plasmon is given for light polarised along a, where the crystal conducts best. That polarisation's ε₁ first rises through zero at 1.88 eV, but with an ε₂ of 17 that is too damped to count as a plasmon. The lowest zero that is sharp, or has little loss, is the plasmon at 13.98 eV.", "Up to 8 eV, the mean ε₂ of the transitions between bands has local peaks of 25 at 0.8 eV, 25 at 1.6 eV and 19 at 3.1 eV. For light polarised along a, the ε₂ of the transitions between bands is already over 1 at 0.3 eV, the lowest energy that is looked at, so no onset is given. A clear window, in which it stays under 1 just above the plasmon, is looked for only where the plasmon lies under 5 eV.", "At 633 nm, by axis, ε is 2.1 + 16i along a, −4.2 + 14i along b and 8.7 + 24i along c. Depending on the polarisation, it reflects 48% along a, 55% along b and 52% along c, a contrast of 7 points.", "The absorption of a small sphere of it in water has no strong, clear peak between 0.5 and 5 eV, but rises to 39 μm² per μm³ by 5 eV. The sphere's plasmon needs ε₁ near −3.5 and a small ε₂.", "From 0.81 eV to 0.92 eV the crystal is hyperbolic: ε₁ is negative for one polarisation and positive for another, and in both larger in size than ε₂. The loss matters least at 0.88 eV, where ε is −30 + 26i along a, −21 + 40i along b and 17 + 15i along c. Its lower end is set by the positive ε₁, and just beyond it ε is 16 + 16i along c. Its upper end is set by the negative ε₁, and just beyond it ε is −25 + 26i along a."]}, "run_times": {"this_property": ["r²SCAN single point with independent-particle optics (3 atoms, 1,296 k-points, 51 bands, k·p interpolation between the k-points): 35 s on 4 vCPUs (AMD EPYC)."]}}